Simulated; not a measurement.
{"formula": "Cs3SmP2S8", "space_group": "P2_1/c", "property": "band gap", "method": {"name": "HSE06, without phonons or spin–orbit coupling", "program": "our DFT code", "known_error": "In our tests on six semiconductors with 4f electrons in the core, HSE06's gap was narrower than the measured one, mostly an edge of absorption, by 0.35 eV on average and by up to 0.6."}, "notes": ["Real 4f levels can lie within the gap, and absorb light below it.", "Coordinates of k are in the reciprocal axes of the conventional cell.", "The remaining notes are on the crystal's structure and ground state.", "Sm is calculated as trivalent, with its 4f electrons held in the core, so their moment and levels are left out. Its PAW file is pslibrary's, regenerated with an added f projector that was set by agreement with VASP.", "Sm's empty 4f level may really lie below the conduction band, and narrow the gap."], "values": {"band_gap_eV": 3.22, "gap_type": "indirect, but nearly direct", "valence_top_at": "zone-boundary point k = (0.5, 0, 0)", "conduction_bottom_at": "Γ", "least_direct_gap_eV": 3.24, "least_direct_gap_at": "Γ"}, "structure": {"cell": {"a": 15.267, "b": 6.894, "c": 19.723, "beta": 130.1}, "sites": [["Cs", "4e", 0.055, 0.2455, 0.1047], ["Cs", "4e", 0.1573, 0.2391, 0.3786], ["Cs", "4e", 0.4207, 0.7457, 0.5242], ["Sm", "4e", 0.3508, 0.7329, 0.7278], ["P", "4e", 0.1894, 0.7421, 0.2741], ["P", "4e", 0.3448, 0.2266, 0.1265], ["S", "4e", 0.0875, 0.7469, 0.1389], ["S", "4e", 0.1128, 0.736, 0.327], ["S", "4e", 0.2383, 0.5089, 0.5684], ["S", "4e", 0.2493, 0.0279, 0.5906], ["S", "4e", 0.2897, 0.5126, 0.8138], ["S", "4e", 0.2943, 0.5063, 0.3116], ["S", "4e", 0.4437, 0.2503, 0.5908], ["S", "4e", 0.4557, 0.1675, 0.2601]], "relaxed_in": "r²SCAN+rVV10", "starting_structure": "a calculated one from the Materials Project"}, "ground_state": {"method": "r²SCAN+rVV10", "program": "our DFT code", "energy_above_hull_meV_per_atom": 0, "band_gap_eV": 2.49, "magnetic_order_without_4f_moments": "none"}, "notes_on_the_results": {"notes": ["At their nearest, the two edges' k-points lie 0.27 Å⁻¹ apart."]}, "run_times": {"this_property": ["Our DFT code, HSE06 single point with band energies (56 atoms, 4 k-points, bands at 6 k-points): 21 min on 32 vCPUs (Intel Xeon)."]}}